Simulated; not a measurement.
{"formula": "CrN", "space_group": "Fm-3m", "property": "relaxed structure and ground state", "method": {"name": "r²SCAN0", "program": "dft", "in_general": "The crystal is relaxed with density functional theory in a plane-wave PAW code, using r²SCAN0, a hybrid of r²SCAN with a quarter of exact exchange, with spin. DFT starts from a learned potential's guess (PET-MAD or PET-OMat) where that lies near the starting structure, and from the starting structure too where the guess goes far. A few collinear magnetic orders are tried wherever a moment survives, and the relaxation keeps the starting symmetry unless such an order lowers it. All this is at 0 K, for perfectly ordered crystals, without zero-point energy, spin–orbit coupling, a Hubbard U or long-range dispersion forces. Here r²SCAN relaxes each crystal first and searches its magnetic orders. r²SCAN0 then relaxes it again on a coarser k-mesh, and its energy is corrected to the usual mesh by the change that r²SCAN shows between the two. In HSE06, where we tested it, that leaves an error of about 2 meV per atom in an insulator, and up to 20 in a metal. Where both functionals give a crystal no moments and a gap of over 0.15 eV, and r²SCAN shows that the coarser mesh displaces its structure, that is corrected in the same way."}, "values": {"volume_Å3_per_atom": 8.91, "density_g_per_cm3": 6.15, "formation_energy_eV_per_atom": -0.992, "band_gap_eV": 2.58, "least_direct_gap_eV": 2.9, "magnetic_order": "antiferromagnetic", "net_spin_moment_μB_per_formula_unit": 0.0, "largest_atomic_spin_moment_μB": 2.48}, "structure": {"cell": {"a": 4.146}, "sites": [["Cr", "4a", 0, 0, 0], ["N", "4b", 0.5, 0.5, 0.5]], "relaxed_in": "r²SCAN0", "starting_structure": "a measured one from the Crystallography Open Database", "before_relaxation": {"space_group": "Fm-3m", "cell": {"a": 4.148}, "sites": [["Cr", "4a", 0, 0, 0], ["N", "4b", 0.5, 0.5, 0.5]]}}, "measured": ["Measured at an unlisted temperature: a = 4.148 Å (Nolze et al., Mineralogical Magazine, 2006; COD 9016422). The relaxed volume is 0.1% smaller."], "notes_on_the_results": {"notes": ["Relaxed CrN: space group Fm-3m, 2 atoms in the primitive cell, 8.91 Å³ per atom, 6.15 g/cm³", "Neighbours: Cr has 6 N at 2.07 Å and 12 Cr at 2.93 Å [CrN₆ octahedron]. N has 6 Cr at 2.07 Å.", "Formation energy: −0.992 eV per atom, from antiferromagnetic bcc Cr (space group Im-3m) and N₂ molecules.", "Magnetism: antiferromagnetic, with no net moment. Spins are opposed in half of the Cr–Cr pairs at 2.93 Å and in 2/3 at 4.15 Å. The spins form (110) layers 1.5 Å apart, two up and two down. The pairs that N bridges at over 140° are Cr–N–Cr at 4.15 Å (180°), 2/3 opposed. The moments within atomic spheres, whose radii are about 0.4 of each atom's shortest bond and so grow with it, are Cr ±2.48 μB. r²SCAN searched the magnetic orders from nine collinear starts, and its best with opposed spins was then relaxed in r²SCAN0, as were parallel spins. In r²SCAN0 it lies 170 meV per Cr below them. In r²SCAN itself, the best order with opposed spins lies 249 meV per Cr below parallel spins.", "This order strains the crystal by up to 1.1% and shifts atoms by up to 0.05 Å, which is averaged out in the structure above.", "r²SCAN had relaxed the crystal to 8.88 Å³ per atom.", "Band gap (r²SCAN0): 2.58 eV, indirect. The least direct gap is 2.90 eV. That is in the zone of the magnetic cell, which is 4 times as large as the crystal's primitive cell and folds its bands. On this structure r²SCAN's gap is 0.22 eV, and its least direct gap is 0.55 eV."]}, "run_times": {"this_calculation": ["r²SCAN single point, 20 runs: from 2 s (2 atoms, 8×8×8 k-mesh, spin-polarised) to 42 s (8 atoms, 540 k-points, spin-polarised) on 4 vCPUs (Intel Xeon), summing to 4.0 min.", "r²SCAN single point, 2 runs (8 atoms, spin-polarised): 7 s (600 k-points) and 8 s (1,024 k-points, light settings) on 16 vCPUs (Intel Xeon).", "r²SCAN relaxation, 5 runs (spin-polarised): from 8 s (4 atoms, 500 k-points, 5 steps) to 56 s (2 atoms, 22×22×22 k-mesh, 4 steps) on 4 vCPUs (Intel Xeon), summing to 2.8 min.", "r²SCAN relaxation, 3 runs (8 atoms, spin-polarised, 7 steps): from 14 s (486 k-points) to 26 s (240 k-points) on 16 vCPUs (Intel Xeon), summing to 55 s.", "r²SCAN0 single point, 5 runs (spin-polarised): from 20 s (2 atoms, 432 k-points) to 57 s (8 atoms, 108 k-points) on 16 vCPUs (Intel Xeon), summing to 3.1 min.", "PBEsol+U single point, 12 runs (spin-polarised): from 1 s (2 atoms, 5×5×5 k-mesh) to 10 s (8 atoms, 32 k-points) on 4 vCPUs (Intel Xeon), summing to 55 s.", "PBEsol+U search for the lowest filling of the orbitals, 2 runs (spin-polarised, light settings): 1 s (2 atoms, 5×5×5 k-mesh) and 5 s (8 atoms, 32 k-points) on 4 vCPUs (Intel Xeon).", "r²SCAN0 relaxation, 2 runs (spin-polarised): 23 s (2 atoms, 432 k-points, 4 steps) and 2.5 min (8 atoms, 108 k-points, 6 steps) on 16 vCPUs (Intel Xeon).", "r²SCAN single point with band energies (8 atoms, 540 k-points, bands at 295 k-points, spin-polarised): 13 s on 16 vCPUs (Intel Xeon).", "r²SCAN single point with band energies, 2 runs (8 atoms, 540 k-points, spin-polarised): 33 s (bands at 20 k-points) and 46 s (bands at 45 k-points) on 4 vCPUs (Intel Xeon).", "r²SCAN0 single point with band energies (8 atoms, 108 k-points, bands at 9 k-points, spin-polarised): 65 s on 16 vCPUs (Intel Xeon).", "Together these used 2.9 vCPU-hours."]}}